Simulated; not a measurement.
{"formula": "TiMn2", "space_group": "P6_3/mmc", "property": "magnetic ordering temperature, exchange couplings and magnons", "method": {"name": "r²SCAN linear response, with a classical Monte Carlo", "program": "The DFT code and UppASD 6.0.2"}, "notes": ["The spins are turned slightly, with all the electrons free to relax, and the energy is mapped on E = −Σ J e·e over pairs of unit vectors, so a positive J favours parallel spins.", "The model leaves out anisotropy, which can hold a collinear order against a small gain.", "The Curie–Weiss temperature is much rougher than an ordering temperature, and can have the wrong sign where couplings compete.", "A coupling's neighbours are the number of such pairs that an atom of its first site has, on average.", "An element's sites are numbered as they come in the structure.", "The remaining notes are on the crystal's structure and ground state.", "r²SCAN can give a metal moments that are too large, or that the real one lacks, and can choose the wrong order."], "caution": "Some of these results are doubtful; see the notes after them.", "values": {"neel_temperature_K": null, "mean_field_temperature_K": null, "curie_weiss_temperature_K": -289, "model_keeps_the_order": false, "magnon_bandwidth_meV": null, "mean_spins_with_what_they_induce_μB": {"Mn1": 1.65, "Mn2": 2.38}, "chief_couplings": [{"pair": "Mn2–Mn2", "distance_Å": 2.41, "neighbours": 1.33, "spins": "opposed", "J_meV": -127.0}, {"pair": "Mn2–Mn2", "distance_Å": 2.41, "neighbours": 0.667, "spins": "parallel", "J_meV": 31.5}, {"pair": "Mn2–Mn2", "distance_Å": 2.58, "neighbours": 1.33, "spins": "parallel", "J_meV": 36.4}, {"pair": "Mn2–Mn2", "distance_Å": 2.58, "neighbours": 0.667, "spins": "parallel", "J_meV": 1.7}, {"pair": "Mn2–Mn2", "distance_Å": 4.23, "neighbours": 4, "spins": "parallel", "J_meV": 12.8}, {"pair": "Mn2–Mn2", "distance_Å": 4.95, "neighbours": 0.667, "spins": "parallel", "J_meV": -13.2}, {"pair": "Mn2–Mn2", "distance_Å": 4.95, "neighbours": 1.33, "spins": "parallel", "J_meV": -8.3}, {"pair": "Mn2–Mn2", "distance_Å": 4.98, "neighbours": 6, "spins": "67% opposed", "J_meV": {"from": 1.0, "to": 12.3}}, {"pair": "Mn2–Mn2", "distance_Å": 5.46, "neighbours": 5.33, "spins": "half opposed", "J_meV": 7.1}, {"pair": "Mn2–Mn2", "distance_Å": 5.46, "neighbours": 2.67, "spins": "opposed", "J_meV": 2.2}, {"pair": "Mn1–Mn2", "distance_Å": 2.47, "neighbours": 2, "spins": "opposed", "J_meV": -102.9}, {"pair": "Mn1–Mn2", "distance_Å": 2.47, "neighbours": 4, "spins": "opposed", "J_meV": -74.0}, {"pair": "Mn1–Mn1", "distance_Å": 3.95, "neighbours": 2, "spins": "parallel", "J_meV": -13.4}]}, "structure": {"cell": {"a": 4.985, "c": 7.909}, "sites": [["Ti", "4f", "1/3", "2/3", 0.0696], ["Mn", "2a", 0, 0, 0], ["Mn", "6h", 0.8277, 0.6554, 0.25]], "relaxed_in": "r²SCAN", "starting_structure": "a measured one from the Crystallography Open Database"}, "ground_state": {"method": "r²SCAN", "program": "dft", "energy_above_hull_meV_per_atom": 0, "magnetic_order": "antiferromagnetic"}, "notes_on_the_results": {"notes": ["In this calculation it is a metal. The moment on Ti (0.52 μB) counts as induced, and not as a spin. Induced moments are by Hirshfeld's partitioning. The spins of some of Mn2 are given the atoms' own moments, by Hirshfeld's partitioning, since the DFT code's figure for the moment that turns with each is much smaller, or of the other sign. The magnons depend on that choice, and are rough.", "All of one atom's couplings add up to: Mn1 +461, Mn2 +436 meV. In such a sum each counts as positive where it favours this order. The model fades them out between 12 and 24 Å, and each sum is of the faded ones, though the chief couplings are given whole. Pairs that the crystal's symmetry relates have different couplings in this order, which no Heisenberg model on a rigid lattice would give. One cause may be that the order strains the cell, so that the pairs' lengths differ from those listed by up to 0.08 Å. The couplings are therefore averaged for all but the magnons, and then add up to: Mn1 +447, Mn2 +254 meV. In the model, parallel spins lie 212 meV per spin above this order, with the structure held.", "Cooled in UppASD, the model ends in a spiral or canted state, 5.5 meV per spin below this order. That gain is 3.5% of the cooled state's energy. In that state the Mn2–Mn2 pairs at 2.41 Å that are parallel in this order have a mean cosine of −0.50, and the Mn2–Mn2 pairs at 2.41 Å that are opposed in this order have a mean cosine of −0.50.", "In a classical Monte Carlo (UppASD) the cooled state orders at 379 K, against 1250 K in mean field. Since that state isn't the collinear order that was calculated, neither of its temperatures is given as a value. Couplings from small turns may not hold so far from the calculated order, so they suggest only that turning some spins would lower it.", "The response is on a k-mesh of 350 points, with a smearing of 0.1 eV.", "A metal's distant couplings converge slowly. In our test on 142 metals of up to 16 atoms, by the force theorem, a k-mesh 1.5 times as fine, with the couplings faded out by 36 Å, changed the mean-field temperature by a median 1%. It changed those stiffnesses and magnon speeds that we would give as values by a median 3%, and one in ten by over 14%, and it reversed the order's stability against small turns in 9 of the metals.", "The remaining notes are on the crystal's structure and ground state.", "Its volume ends 6% larger than in the measured structure from which it began, which is beyond the usual error.", "In its magnetic order, a distortion strains the crystal by up to 1.7% and shifts atoms by up to 0.09 Å, which is averaged out in the structure that is given."]}, "run_times": {"this_property": ["r²SCAN single point (24 atoms, 48 k-points, spin-polarised, light settings): 47 s on 4 vCPUs (AMD EPYC).", "r²SCAN single point with exchange couplings (24 atoms, 350 k-points, spin-polarised): 32 min on 60 vCPUs (Intel Xeon).", "UppASD, classical Heisenberg Monte Carlo temperature scan with the model's ground state and spin waves (16 spins and 21,844 couplings per cell, supercells of some thousands of spins): 18 min on 4 vCPUs (AMD EPYC).", "Together these used 33 vCPU-hours."]}}